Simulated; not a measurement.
{"formula": "Mg2ZnSeS2", "space_group": "Cmc2_1", "property": "point defect", "of": {"defect": "Li on Zn's site"}, "method": {"name": "DD-RSH-CAM supercell at one k-point, with the atoms held where r²SCAN left them after a search in PBEsol, and corrected for its size", "program": "VASP 6.6.1, with our DFT code for the band gap and the permittivities, and pydefect 0.10.1 for the correction", "known_error": "Four deep acceptors' levels were 0.4 to 1.2 eV deeper than measured."}, "notes": ["Charges from +3 to −1 were calculated, in a supercell of 48 atoms whose images lie 9.6 Å apart. There, at one mean-value k-point, away from Γ, VASP relaxed 18 defect structures with PBEsol, and then, with r²SCAN, the best at each charge that the defect held. A relaxation stops, often at its first step in the second functional, once it is predicted to gain under 4 meV more in the first or 8 meV in the second, and that gain is counted. One that runs out of steps may have up to 50 meV left. The size correction (after Kumagai and Oba) uses a static permittivity of 7.0 to 7.6 by axis.", "VASP then ran DD-RSH-CAM on four of the defect's structures and on the perfect cell, with the atoms held. Those are the states that were stable in r²SCAN or might become so, and the hybrid hasn't tested any other charge. The valence-band top is the perfect cell's highest level, moved by r²SCAN's step from its k-point to the true top, and the gap of 4.7 eV is DD-RSH-CAM's by our DFT code. DD-RSH-CAM's share of exact exchange falls from 100% at short range to 22% at long range, which is the inverse of the crystal's electronic permittivity, and is half way between at 0.4 Å.", "This Li has no valence electron left to give once the defect's charge is −1, so at +1 the further holes are on the host's atoms. Only the nearest neighbours are listed, so longer bonds may be left out.", "The remaining notes are on the crystal's structure and ground state.", "The gap in r²SCAN is typically 20 to 30% too narrow, by our tests."], "caution": "Some of these results are doubtful; see the notes after them.", "structure": {"cell": {"a": 11.991, "b": 6.971, "c": 6.532}, "sites": [["Mg", "8b", 0.1706, 0.1625, 0], ["Zn", "4a", 0, 0.3251, 0.4845], ["Se", "4a", 0, 0.3421, 0.8607], ["S", "8b", 0.163, 0.1692, 0.3759]], "relaxed_in": "r²SCAN", "starting_structure": "a calculated one from the Alexandria database"}, "values": {"host_band_gap_eV": 4.69, "stable_charges": [1, 0, -1], "further_charges_may_be_stable": true, "transition_levels": [{"charges": "+1/0", "above_valence_band_eV": 0.49, "below_conduction_band_eV": 4.2}, {"charges": "0/-1", "above_valence_band_eV": 1.15, "below_conduction_band_eV": 3.55}]}, "ground_state": {"method": "r²SCAN", "program": "our DFT code", "energy_above_hull_meV_per_atom": 36, "magnetic_order": "none"}, "notes_on_the_results": {"notes": ["As the Fermi level rises through the gap, the defect's charge goes from +1 to 0, then −1. (+1/0) lies 0.49 eV above the valence-band top and 4.20 eV below the conduction-band bottom. (0/−1) lies 1.15 eV above the valence-band top and 3.55 eV below the conduction-band bottom.", "Counting from the valence-band top, the study from r²SCAN's energies, in HSE06's gap of 3.8 eV, has (0/−1) at 1.13 eV. That puts (0/−1) 2.68 eV below HSE06's conduction-band bottom. That study's energy at a charge of 0 isn't plain r²SCAN's, whose self-interaction tends to spread a carrier. The trapped hole's energy is taken from its orbital, as calculated in the same structure without that carrier.", "At a charge of −1, it has 2 S at 2.40 Å and 2 Se at 2.52 Å, where Zn had 2 S at 2.35 Å and 2 Se at 2.46 Å. At a charge of 0, with one unpaired electron and 73% of the atoms' spin on one Se, it has 2 S at 2.33 Å and 1 Se at 2.45 Å, where Zn had 2 S at 2.35 Å and 2 Se at 2.46 Å (of which 1 Se is now 3.09 Å away), and lies 0.3 Å off the site. At a charge of +1, it has 2 S at 2.36 to 2.40 Å and 2 Se at 2.38 Å, where Zn had 2 S at 2.35 Å and 2 Se at 2.46 Å, and lies 0.4 Å off the site, and 2 S atoms have moved 1.0 Å off their sites, and two S have formed a bond of 2.14 Å.", "At a charge of +1, DD-RSH-CAM leaves a force of 0.8 eV/Å, net of any in the perfect cell, on an atom, so that state might gain up to some tenths of an eV by relaxing. With self-interaction taken out, the study in r²SCAN traps a hole 1.13 eV from the valence-band top, at a charge of 0. Methods can differ by half an eV or more on such a carrier, even on one structure.", "No starting structure put a second hole into the first one's distortion, so a state with two may lie lower than any here, which would deepen its level or add one.", "In the study in r²SCAN, the last hole at a charge of +1 is bound hardly more deeply, if at all, than one that traps itself in the perfect crystal, which gains 0.20 eV with its self-interaction avoided. So it may belong or pass to the host, and that charge may not be stable."]}, "run_times": {"this_property": ["Our DFT code, r²SCAN DFPT permittivity and Born charges with their ground state (12 atoms, 36 k-points, further k-points of its own for the field's response): 16 s on 16 vCPUs (AMD EPYC).", "Our DFT code, RPA@r²SCAN dielectric matrix at one q-point with its ground state (12 atoms, 4 k-points, 1,139 empty bands, 150 eV screening cutoff): 36 s on 16 vCPUs (AMD EPYC).", "Our DFT code, DD-RSH-CAM single point (12 atoms, 3×3×3 k-mesh): 35 s on 16 vCPUs (AMD EPYC).", "Our DFT code, r²SCAN single point (12 atoms, 36 k-points): 14 s on 4 vCPUs (Intel Xeon Platinum 8259CL).", "Our DFT code, HSE06 single point (12 atoms, 3×3×3 k-mesh): 29 s on 16 vCPUs (AMD EPYC).", "Our DFT code, r²SCAN single point with band energies (12 atoms, 105 k-points, bands at 4 k-points): 11 s on 4 vCPUs (Intel Xeon 6975P-C).", "Our DFT code, r²SCAN DFPT Γ-point phonons, permittivity and Born charges with their ground state (12 atoms, 36 k-points, further k-points of its own for the field's response): 39 s on 16 vCPUs (AMD EPYC).", "pydefect, finite-size charge corrections, 29 runs: 1 to 4 s each on 4 vCPUs, summing to 68 s.", "Its runs, timed or not, include those on the perfect crystal, and the semilocal search for the defect's structures."]}}